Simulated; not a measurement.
{"formula": "MnRh2S4", "space_group": "Fd-3m", "property": "surface energy and band edges", "of": {"face": "(1 1 1)", "terminations": ["Rh, with Mn at 0.72 Å beneath it as cut", "Mn, with 3 S at 0.80 Å beneath it as cut"]}, "method": {"name": "r²SCAN on a slab, with HSE06 for the band edges that are marked so", "program": "dft"}, "notes": ["The cut breaks 6.9 Rh–S (2.38 Å) and 4.6 Mn–S (2.40 Å) bonds per nm², for the two new faces together.", "The slab's two sides differ, so its energy and stress are their means, and any pair of numbers is in the order of the terminations.", "The slab is bare and stoichiometric. A learned potential (PET-OMat) chose its cut and starting positions, from which r²SCAN relaxed it, with its middle held.", "The remaining notes are on the crystal's structure and ground state.", "r²SCAN can choose the wrong magnetic order, or give one to a crystal that really has none."], "caution": "Some of these results are doubtful; see the notes after them.", "values": {"mean_surface_energy_J_per_m2": null, "ionisation_energy_eV": null, "electron_affinity_eV": null}, "structure": {"origin_choice": 2, "cell": {"a": 10.012}, "sites": [["Mn", "8a", 0.125, 0.125, 0.125], ["Rh", "16d", 0.5, 0.5, 0.5], ["S", "32e", 0.2631, 0.2631, 0.2631]], "relaxed_in": "r²SCAN", "starting_structure": "a calculated one from the Alexandria database", "slab": {"atoms": 42, "thickness_A": 17.3, "surface_cell": {"a": 7.08, "b": 7.08, "gamma": 120.0}}}, "ground_state": {"method": "r²SCAN", "program": "dft", "energy_above_hull_meV_per_atom": 0, "magnetic_order": "antiferromagnetic"}, "notes_on_the_results": {"notes": ["The slab, or the cell that it's set against, may not have kept the crystal's state of spins and orbitals, since the slab has under a quarter of that cell's gap. So its figures are unreliable, and none is given as a value.", "The remaining notes are on the crystal's structure and ground state.", "Without a U, the gap in r²SCAN of a compound with moments on an open d shell can be several times too narrow."], "on_the_method": {"known_error": "None applies, since it gives no value."}}, "run_times": {"this_property": ["The learned potential PET-OMat, first guess at the structure, which DFT may not use (14 atoms): 14 s on 4 vCPUs (AMD EPYC).", "The learned potential PET-OMat, screening and relaxations of candidate slabs, 3 runs (at most 96 atoms): from 1.7 min (1 face) to 5.6 min (7 faces) on 16 vCPUs (AMD EPYC), summing to 9.7 min.", "r²SCAN single point, 24 runs (spin-polarised): from 23 s (28 atoms, 56 k-points) to 8.8 min (112 atoms, 32 k-points, cell with vacuum) on 16 vCPUs (AMD EPYC), summing to 71 min.", "r²SCAN single point, 4 runs (spin-polarised): from 30 s (14 atoms, 112 k-points) to 70 s (14 atoms, 120 k-points) on 4 vCPUs (AMD EPYC), summing to 3.1 min.", "r²SCAN relaxation in a fixed cell, 12 runs (spin-polarised, cell with vacuum): from 33 s (28 atoms, 36 k-points, 3 steps) to 8.6 min (84 atoms, 18 k-points, 6 steps) on 16 vCPUs (AMD EPYC), summing to 43 min.", "r²SCAN single point with band energies, 4 runs (spin-polarised, cell with vacuum): from 80 s (42 atoms, 64 k-points, bands at 7 k-points) to 14 min (112 atoms, 32 k-points, bands at 14 k-points) on 16 vCPUs (AMD EPYC), summing to 34 min.", "r²SCAN single point with band energies, 2 runs (14 atoms, bands at 1 k-point, spin-polarised): 10 s (4×4×4 k-mesh) and 13 s (3×3×3 k-mesh) on 4 vCPUs (AMD EPYC).", "HSE06 single point with band energies (14 atoms, 3×3×3 k-mesh, bands at 2 k-points, spin-polarised): 26 s on 16 vCPUs (AMD EPYC).", "HSE06 single point, 4 runs (spin-polarised, cell with vacuum): from 7.4 min (42 atoms, 6 k-points) to 21 min (84 atoms, 6 k-points) on 16 vCPUs (AMD EPYC), summing to 48 min.", "Together these used 55 vCPU-hours.", "These runs were for 5 cuts of its faces together."]}}